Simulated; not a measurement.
{"formula": "Ba3OsN3", "space_group": "P6_3/m", "property": "altermagnetism and spin splitting", "method": {"name": "r²SCAN", "program": "dft", "known_error": "Its classing of a given order agreed with a second analysis for all 137 antiferromagnets in our tests, so it is as sure as the calculated order and structure."}, "notes": ["These values belong to the calculated collinear order, which may well not be the real one, and another order would have others.", "In the calculated order, spins are opposed in all of the Os–Os pairs at 5.49 Å and in none at 5.64 Å. The real crystal's pattern can be another.", "The values leave out spin–orbit coupling.", "The remaining notes are on the crystal's structure and ground state.", "The magnetic orders were compared without spin–orbit coupling, which is strong on Os, and can change which is lowest.", "r²SCAN can choose the wrong magnetic order, or give one to a crystal that really has none."], "caution": "The crystal's structure or ground state is in some doubt; see the notes after the results.", "values": {"is_altermagnet": false, "largest_spin_moment_within_a_sphere_μB": 0.5}, "structure": {"cell": {"a": 8.165, "c": 5.636}, "sites": [["Ba", "6h", 0.3631, 0.1015, 0.25], ["Os", "2c", "1/3", "2/3", 0.25], ["N", "6h", 0.1161, 0.6832, 0.25]], "relaxed_in": "r²SCAN", "starting_structure": "a calculated one from the Materials Project"}, "ground_state": {"method": "r²SCAN", "program": "dft", "energy_above_hull_meV_per_atom": 0, "magnetic_order": "antiferromagnetic"}, "notes_on_the_results": {"notes": ["It isn't an altermagnet, since an inversion takes one spin's atoms to the other's, which makes the two spins' bands the same at every k-point. None of the orders that were searched is one.", "The remaining notes are on the crystal's structure and ground state.", "Without a U, the gap in r²SCAN of a compound with moments on an open d shell can be several times too narrow."]}}